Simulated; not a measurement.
{"series": "Core levels after adsorption of the compounds M(NMe2)4 on dried amorphous SiO₂, with strained, exposed Si and 1.4 free OH per nm²", "what_changes": "the central atom M", "about": "These values are gathered from the members' own records, and the series may have further members that aren't given here. A pair of members is compared in the methods that have both. The methods disagree on it if two put it in opposite orders, each by more than any stated margin, and it's otherwise too close to tell if one is within that margin. Signs are counted likewise. A percentage is null where the mean size is within the margin. Agreement between methods doesn't show that they're right.", "quantities": [{"quantity": "shift of the named atom's line from the free molecule's, in eV", "methods_and_checks": ["Plane-wave PAW DFT in VASP 6.6.1, as the difference of total energies with and without a core hole, corrected on a surface for the hole's periodic images. Each functional takes the same structure, which r²SCAN+rVV10 in our DFT code relaxed, mostly from a learned potential's proposal. Each element's binding energies are tied to one measured line, so the functionals' agreement on their size shows little, and it's their changes between members that test them. The runs have a frozen core, and on our test molecules r²SCAN's 2p shifts of Al, Si, P and S were on average 6 to 7% larger than all-electron PySCF's, by up to 0.6 eV, and some metals' were off by as large a share or more. A small shift whose initial- and final-state parts nearly cancel can be off by a larger one. A member with unlike atoms of an element gives the sort that its note names. Unless the quantity names an element, that atom can be of another element from one member to the next, as the one that binds comes first. Outside metals each face has its own zero, its vacuum level, so a change of binding energy between faces includes that of their potentials, and spectra wouldn't show it as it stands. Members can differ in their site and coverage, and their own records have the known errors."], "members": [{"member": "Zr(NMe2)4", "note": "3d5/2 of Zr in Zr(NMe2)4, bonded to 4 N, and to O of the surface; counted from free Zr(NMe2)4's Zr bonded to 4 N; its sort is unchecked against measurements", "r²SCAN": 1.96, "HSE06": 1.99, "PBEsol": 1.9}, {"member": "Sn(NMe2)4", "note": "3d5/2 of Sn in Sn(NMe2)4, bonded to 4 N, and to O of the surface; counted from free Sn(NMe2)4's Sn bonded to 4 N; its sort is unchecked against measurements", "r²SCAN": 1.37, "HSE06": 1.45, "PBEsol": 1.27}], "agreement": {"margin": 0.1, "all methods": {"on_each_member's_sign": {"agree": 2, "disagree": 0}, "on_each_pair's_order": {"agree": 1, "disagree": 0}}, "HSE06 against r²SCAN": {"on_each_member's_sign": {"agree": 2, "disagree": 0}, "on_each_pair's_order": {"agree": 1, "disagree": 0}, "mean_difference": 0.055, "mean_absolute_difference_as_percent_of_the_mean_size": 3.3, "mean_absolute_difference_in_changes_between_members_as_percent_of_their_mean_size": 8.5}, "PBEsol against r²SCAN": {"on_each_member's_sign": {"agree": 2, "disagree": 0}, "on_each_pair's_order": {"agree": 1, "disagree": 0}, "mean_difference": -0.08, "mean_absolute_difference_as_percent_of_the_mean_size": 4.8, "mean_absolute_difference_in_changes_between_members_as_percent_of_their_mean_size": 6.8}}}, {"quantity": "N 1s binding energy from the clean face's vacuum level, in eV", "methods_and_checks": ["Plane-wave PAW DFT in VASP 6.6.1, as the difference of total energies with and without a core hole, corrected on a surface for the hole's periodic images. Each functional takes the same structure, which r²SCAN+rVV10 in our DFT code relaxed, mostly from a learned potential's proposal. Each element's binding energies are tied to one measured line, so the functionals' agreement on their size shows little, and it's their changes between members that test them. The runs have a frozen core, and on our test molecules r²SCAN's 2p shifts of Al, Si, P and S were on average 6 to 7% larger than all-electron PySCF's, by up to 0.6 eV, and some metals' were off by as large a share or more. A small shift whose initial- and final-state parts nearly cancel can be off by a larger one. A member with unlike atoms of an element gives the sort that its note names. Unless the quantity names an element, that atom can be of another element from one member to the next, as the one that binds comes first. Outside metals each face has its own zero, its vacuum level, so a change of binding energy between faces includes that of their potentials, and spectra wouldn't show it as it stands. Members can differ in their site and coverage, and their own records have the known errors."], "members": [{"member": "Zr(NMe2)4", "note": "1s of N in Zr(NMe2)4, bonded to 2 C and Zr, and to Si of the surface; its sort is unchecked against measurements", "r²SCAN": 404.99, "HSE06": 405.11, "PBEsol": 405.12}, {"member": "Sn(NMe2)4", "note": "1s of N in Sn(NMe2)4, bonded to 2 C and Sn, and to Si of the surface; its sort is unchecked against measurements", "r²SCAN": 405.05, "HSE06": 405.17, "PBEsol": 405.17}], "agreement": {"margin": 0.1, "all methods": {"on_each_member's_sign": {"agree": 2, "disagree": 0}, "on_each_pair's_order": {"agree": 0, "disagree": 0, "too_close_to_tell": 1}}, "HSE06 against r²SCAN": {"on_each_member's_sign": {"agree": 2, "disagree": 0}, "on_each_pair's_order": {"agree": 0, "disagree": 0, "too_close_to_tell": 1}, "mean_difference": 0.12, "mean_absolute_difference_as_percent_of_the_mean_size": 0.0, "mean_absolute_difference_in_changes_between_members_as_percent_of_their_mean_size": null}, "PBEsol against r²SCAN": {"on_each_member's_sign": {"agree": 2, "disagree": 0}, "on_each_pair's_order": {"agree": 0, "disagree": 0, "too_close_to_tell": 1}, "mean_difference": 0.125, "mean_absolute_difference_as_percent_of_the_mean_size": 0.0, "mean_absolute_difference_in_changes_between_members_as_percent_of_their_mean_size": null}}}, {"quantity": "C 1s binding energy from the clean face's vacuum level, in eV", "methods_and_checks": ["Plane-wave PAW DFT in VASP 6.6.1, as the difference of total energies with and without a core hole, corrected on a surface for the hole's periodic images. Each functional takes the same structure, which r²SCAN+rVV10 in our DFT code relaxed, mostly from a learned potential's proposal. Each element's binding energies are tied to one measured line, so the functionals' agreement on their size shows little, and it's their changes between members that test them. The runs have a frozen core, and on our test molecules r²SCAN's 2p shifts of Al, Si, P and S were on average 6 to 7% larger than all-electron PySCF's, by up to 0.6 eV, and some metals' were off by as large a share or more. A small shift whose initial- and final-state parts nearly cancel can be off by a larger one. A member with unlike atoms of an element gives the sort that its note names. Unless the quantity names an element, that atom can be of another element from one member to the next, as the one that binds comes first. Outside metals each face has its own zero, its vacuum level, so a change of binding energy between faces includes that of their potentials, and spectra wouldn't show it as it stands. Members can differ in their site and coverage, and their own records have the known errors."], "members": [{"member": "Zr(NMe2)4", "note": "1s of C in Zr(NMe2)4, bonded to 3 H and N; its sort is unchecked against measurements", "r²SCAN": 291.7, "HSE06": 291.74, "PBEsol": 291.64}, {"member": "Sn(NMe2)4", "note": "1s of C in Sn(NMe2)4, bonded to 3 H and N; its sort is unchecked against measurements", "r²SCAN": 291.68, "HSE06": 291.74, "PBEsol": 291.63}], "agreement": {"margin": 0.1, "all methods": {"on_each_member's_sign": {"agree": 2, "disagree": 0}, "on_each_pair's_order": {"agree": 0, "disagree": 0, "too_close_to_tell": 1}}, "HSE06 against r²SCAN": {"on_each_member's_sign": {"agree": 2, "disagree": 0}, "on_each_pair's_order": {"agree": 0, "disagree": 0, "too_close_to_tell": 1}, "mean_difference": 0.05, "mean_absolute_difference_as_percent_of_the_mean_size": 0.0, "mean_absolute_difference_in_changes_between_members_as_percent_of_their_mean_size": null}, "PBEsol against r²SCAN": {"on_each_member's_sign": {"agree": 2, "disagree": 0}, "on_each_pair's_order": {"agree": 0, "disagree": 0, "too_close_to_tell": 1}, "mean_difference": -0.055, "mean_absolute_difference_as_percent_of_the_mean_size": 0.0, "mean_absolute_difference_in_changes_between_members_as_percent_of_their_mean_size": null}}}, {"quantity": "shift from the substrate's own line, of a surface atom that the species has changed, in eV", "methods_and_checks": ["Plane-wave PAW DFT in VASP 6.6.1, as the difference of total energies with and without a core hole, corrected on a surface for the hole's periodic images. Each functional takes the same structure, which r²SCAN+rVV10 in our DFT code relaxed, mostly from a learned potential's proposal. Each element's binding energies are tied to one measured line, so the functionals' agreement on their size shows little, and it's their changes between members that test them. The runs have a frozen core, and on our test molecules r²SCAN's 2p shifts of Al, Si, P and S were on average 6 to 7% larger than all-electron PySCF's, by up to 0.6 eV, and some metals' were off by as large a share or more. A small shift whose initial- and final-state parts nearly cancel can be off by a larger one. A member with unlike atoms of an element gives the sort that its note names. Unless the quantity names an element, that atom can be of another element from one member to the next, as the one that binds comes first. Outside metals each face has its own zero, its vacuum level, so a change of binding energy between faces includes that of their potentials, and spectra wouldn't show it as it stands. Members can differ in their site and coverage, and their own records have the known errors."], "members": [{"member": "Zr(NMe2)4", "note": "2p3/2 of surface Si bonded to 4 O, and to N of the species; the mean of 1 at -0.35 and 1 at 0.16 in r²SCAN; its sort is unchecked against measurements", "r²SCAN": -0.09, "HSE06": -0.05, "PBEsol": -0.1}, {"member": "Sn(NMe2)4", "note": "2p3/2 of surface Si bonded to 4 O, and to N of the species; the mean of 1 at -0.24 and 1 at 0.22 in r²SCAN; its sort is unchecked against measurements", "r²SCAN": -0.01, "HSE06": 0.03, "PBEsol": -0.02}], "agreement": {"margin": 0.1, "all methods": {"on_each_member's_sign": {"agree": 0, "disagree": 0, "too_close_to_tell": 2}, "on_each_pair's_order": {"agree": 0, "disagree": 0, "too_close_to_tell": 1}}, "HSE06 against r²SCAN": {"on_each_member's_sign": {"agree": 0, "disagree": 0, "too_close_to_tell": 2}, "on_each_pair's_order": {"agree": 0, "disagree": 0, "too_close_to_tell": 1}, "mean_difference": 0.04, "mean_absolute_difference_as_percent_of_the_mean_size": null, "mean_absolute_difference_in_changes_between_members_as_percent_of_their_mean_size": null}, "PBEsol against r²SCAN": {"on_each_member's_sign": {"agree": 0, "disagree": 0, "too_close_to_tell": 2}, "on_each_pair's_order": {"agree": 0, "disagree": 0, "too_close_to_tell": 1}, "mean_difference": -0.01, "mean_absolute_difference_as_percent_of_the_mean_size": null, "mean_absolute_difference_in_changes_between_members_as_percent_of_their_mean_size": null}}}]}